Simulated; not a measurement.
{"film": "amorphous In–Ga oxide (In:Ga = 1:2)", "defect": "an oxygen vacancy", "method": "Plane-wave PAW DFT in VASP 6.6.1, with the potentials In_d, Ga_d_GW, Zn, O and H, at 450 eV, in a periodic amorphous cell of about 72 metal atoms, made self-consistent at the one k-point (¼, ¼, ¼). Each run begins with a rough one in PBEsol, which in a charged cell gives a BRMIX warning, as it starts from neutral atoms. Every run is a single point at a structure that r²SCAN relaxed in our DFT code, in a cell that a learned potential had quenched. A defect's structure is a minimum from a search about one site. It needn't be the lowest there, nor its charge the stable one. The cell has one defect for about 100 O, and a uniform background cancels any charge. Its O are matched to the perfect film's by the least movement, which also names any vacant site, and a distance from the defect is from the nearest of that site and its H. The O K edge is the absorption of X-rays by one O's 1s electron, in the dipole approximation, as the mean of three polarisations. The cell is made self-consistent, without spin, with a whole 1s electron or half of one taken from that O and from the cell, in the meta-GGA r²SCAN or LAK. With that density held, the empty levels are found at four special k-points. A line's energy is its level, plus the cost in total energy of the whole hole in the same functional, plus one constant for each method, which puts crystalline ZnO's highest peak at 537.6 eV, the median of seven published spectra, which span 1.1 eV. Lines are Gaussians, 1 eV wide at half height, and there are no vibrations or excitations of a second electron. Everything is for 528 to 548 eV. The edge is where the cross-section first reaches 0.25 Mb, the mean energy is weighted by it, and a peak is a maximum that stands out by 3% of the highest. An initial-state shift is the depth of r²SCAN's 1s level with no hole, less the mean in the perfect cell. For that, the levels of the half of the atoms that lie furthest from the defect are aligned with the perfect cell's. The O is the hydroxyl's, or at a vacancy the one within 4 Å whose level the vacancy changes most, up or down. It's compared with the O at the same site of the perfect film. A film's spectrum would be the mean over all its O. The initial-state shifts aren't corrected for the charged defect's periodic images or background. In, Ga and Zn count as bonded to O within 2.65, 2.35 and 2.5 Å, and to H within 2.45, 2.2 and 2.25, and H to O within 1.3.", "film's_making": "The film is modelled by 8 cubic, periodic and stoichiometric cells of 180 atoms, with no surface and no hydrogen of their own. A learned potential cooled each from a melt, at 10 K/ps from 1,900 to 700 K, at no pressure. r²SCAN relaxed the cells to zero pressure, though a cube keeps a shear stress of about 1 GPa, and aged them: it put a vacancy (neutral, and +2) or a proton at each O, or a hydride beside each metal atom, relaxed, undid that and relaxed again, and kept any form that was over 0.04 eV lower with no O–O or metal–metal bond. A wider search can still find lower ones. A sputtered or ALD film isn't made so, and its structure may differ.", "known_errors": "At three sites in r²SCAN with a whole hole, a 3×3×3 mesh in place of the four k-points changed the cross-section by 1% on average, and moved the edge and peaks by at most 0.1 eV, though a faint peak can come or go. No larger cell was tried, and no second code has repeated a spectrum.", "lab_check": "Six measured peaks of crystalline β-Ga₂O₃, In₂O₃ and Mg(OH)₂ were compared with our nearest ones. On the scale that we had fixed beforehand, from the highest peaks of ZnO and MgO, r²SCAN's with a whole hole were 1.0 eV off on average, or 30% of the peaks' spacing, which misses our bar of 15%. That matched different peaks of MgO, so after seeing the spectra we set the scale here on ZnO alone. On it the miss is 0.5 eV (15%) with a whole hole in either functional, which is no fresh test. Half a hole does as well on the oxides, but gives no separate first peak in the hydroxide. The heights weren't checked, and we found no measured spectrum of a film like these or of a defect.", "series": "O K edges: oxygen vacancies in amorphous In–Ga oxide (In:Ga = 1:2)", "cell": {"name": "cell 5, site 80", "atoms_with_no_defect": "In24 Ga48 O108", "side_Å": 13.04, "film's_density_g/cm³": 5.82}, "charge": "+2", "metals_about_the_vacant_site_in_the_perfect_film": "In3Ga", "atoms_within_4_Å_of_the_defect_or_described_below,_by_their_numbers_in_this_cell,_xyz_in_Å": "the vacant site: 0.00 0.00 0.00; O 136: 2.21 -0.03 0.34; In 9: 1.28 -1.89 -0.18; In 17: 0.98 1.57 1.37; O 90: -0.48 -2.17 0.95; Ga 37: -1.57 -0.85 1.77; O 93: -0.79 0.81 2.28; O 159: 0.32 -1.65 -2.04; O 175: -2.71 -0.03 0.44; In 16: 0.10 0.28 -2.84; O 77: -1.10 1.88 -2.14; O 176: -0.14 3.08 0.51; O 81: 2.00 1.02 -2.55; O 121: -2.13 -0.47 -2.75; Ga 36: -1.32 3.18 -0.94; O 124: -2.34 -2.70 -1.08; O 152: 2.32 0.64 2.86; O 135: -0.37 -1.47 3.46; In 20: 3.62 0.27 -1.41; Ga 45: -1.57 -2.34 -2.71; O 167: 2.88 -2.14 -1.60; In 23: -3.68 -0.95 -1.11", "about_this_form": ["The film doesn't go back once this defect is undone, so its changes include a lasting rearrangement."], "O": "atom 136", "is": "the most changed O within 4 Å", "neighbours_(and_how_many_O_each_metal_has)": "Ga at 2.04 Å (5 O), In at 2.14 Å (5 O), In at 2.26 Å (6 O), In at 2.26 Å (5 O)", "from_the_defect_Å": 2.24, "in_the_perfect_film": "Ga at 1.87 Å (5 O), In at 2.10 Å (5 O), In at 2.17 Å (6 O), In at 2.47 Å (6 O)", "moved_from_there_Å": 0.38, "initial-state_shift_in_r²SCAN_eV": 0.88, "of_which_the_change_from_the_perfect_film_eV": 0.83, "absorption_in_the_perfect_film": {"cross-section_in_Mb_at_every_0.5_eV_from_528_eV": {"r²SCAN, whole hole": "0.00 0.00 0.00 0.00 0.00 0.00 0.02 0.08 0.23 0.54 0.95 1.17 1.04 0.79 0.71 0.70 0.60 0.52 0.54 0.58 0.62 0.65 0.70 0.72 0.68 0.63 0.57 0.49 0.42 0.40 0.44 0.47 0.43 0.38 0.36 0.37 0.36 0.37 0.38 0.37 0.37", "r²SCAN, half a hole": "0.00 0.00 0.00 0.00 0.00 0.02 0.05 0.13 0.29 0.55 0.87 1.10 1.02 0.85 0.84 0.85 0.72 0.63 0.63 0.65 0.73 0.81 0.86 0.85 0.84 0.79 0.70 0.58 0.52 0.53 0.53 0.51 0.49 0.46 0.46 0.44 0.44 0.44 0.43 0.43 0.44", "LAK, whole hole": "0.00 0.00 0.00 0.00 0.00 0.00 0.02 0.08 0.24 0.55 0.95 1.16 1.01 0.77 0.71 0.67 0.56 0.50 0.53 0.55 0.59 0.62 0.66 0.67 0.64 0.61 0.55 0.48 0.41 0.40 0.45 0.47 0.42 0.36 0.35 0.36 0.35 0.37 0.37 0.36 0.36"}, "peaks_in_eV_(and_Mb)": {"r²SCAN, whole hole": "533.5 (1.17), 539.3 (0.72), 543.4 (0.47)", "r²SCAN, half a hole": "533.6 (1.11), 535.3 (0.86), 539.1 (0.86)", "LAK, whole hole": "533.5 (1.16), 539.3 (0.67), 543.4 (0.47)"}, "edge_eV": {"r²SCAN, whole hole": 532.05, "r²SCAN, half a hole": 531.91, "LAK, whole hole": 532.02}, "mean_energy_eV": {"r²SCAN, whole hole": 538.73, "r²SCAN, half a hole": 538.93, "LAK, whole hole": 538.7}}, "absorption_with_the_defect": {"cross-section_in_Mb_at_every_0.5_eV_from_528_eV": {"r²SCAN, whole hole": "0.00 0.00 0.00 0.00 0.00 0.00 0.02 0.08 0.23 0.63 1.27 1.54 1.26 0.88 0.68 0.60 0.57 0.61 0.62 0.61 0.61 0.61 0.62 0.61 0.55 0.50 0.47 0.38 0.31 0.29 0.32 0.35 0.38 0.39 0.33 0.29 0.30 0.32 0.32 0.33 0.36", "r²SCAN, half a hole": "0.00 0.00 0.00 0.00 0.00 0.01 0.04 0.12 0.30 0.66 1.13 1.45 1.39 1.05 0.87 0.77 0.79 0.79 0.76 0.74 0.76 0.80 0.82 0.78 0.70 0.65 0.55 0.45 0.38 0.38 0.39 0.42 0.46 0.43 0.36 0.35 0.36 0.35 0.35 0.38 0.41", "LAK, whole hole": "0.00 0.00 0.00 0.00 0.00 0.01 0.04 0.11 0.27 0.70 1.30 1.47 1.18 0.83 0.65 0.58 0.56 0.59 0.60 0.58 0.58 0.58 0.58 0.57 0.52 0.49 0.46 0.37 0.30 0.30 0.34 0.38 0.39 0.37 0.31 0.27 0.29 0.31 0.31 0.33 0.36"}, "peaks_in_eV_(and_Mb)": {"r²SCAN, whole hole": "533.4 (1.54), 539.1 (0.62), 544.3 (0.39)", "r²SCAN, half a hole": "533.7 (1.48), 539.1 (0.82), 544.1 (0.46)", "LAK, whole hole": "533.3 (1.49), 544.0 (0.39)"}, "edge_eV": {"r²SCAN, whole hole": 532.04, "r²SCAN, half a hole": 531.89, "LAK, whole hole": 531.95}, "mean_energy_eV": {"r²SCAN, whole hole": 538.11, "r²SCAN, half a hole": 538.24, "LAK, whole hole": 538.07}}, "change_from_the_perfect_film_eV": {"edge": {"r²SCAN, whole hole": -0.01, "r²SCAN, half a hole": -0.02, "LAK, whole hole": -0.07}, "mean energy": {"r²SCAN, whole hole": -0.62, "r²SCAN, half a hole": -0.69, "LAK, whole hole": -0.64}}, "run_times": ["r²SCAN ground state, with core levels and field gradients, in VASP, 2 runs (179 to 180 atoms): 662 to 745 s each on 16 vCPUs (AMD EPYC, Intel Xeon).", "r²SCAN single point with a core hole, and its absorption at that density, in VASP, 2 runs (179 to 180 atoms): 2,023 to 2,966 s each on 16 vCPUs (AMD EPYC, Intel Xeon).", "r²SCAN single point with half a core hole, and its absorption at that density, in VASP, 2 runs (179 to 180 atoms): 2,524 to 4,133 s each on 16 vCPUs (AMD EPYC).", "LAK single point with a core hole, and its absorption at that density, in VASP, 2 runs (179 to 180 atoms): 2,097 to 3,261 s each on 16 vCPUs (AMD EPYC, Intel Xeon).", "LAK ground state, with core levels and field gradients, in VASP, 2 runs (179 to 180 atoms): 850 to 1,024 s each on 16 vCPUs (AMD EPYC)."]}